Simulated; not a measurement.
{"material": "amorphous La₅₀Pb₁₉Hf₁₇Bi₁₄ oxide", "nominal_atomic_percent": {"Bi": 5.62, "Hf": 6.83, "La": 20.08, "O": 59.84, "Pb": 7.63}, "how_its_cells_were_made": "The learned potential PET-MAD-S 1.6 cooled 6 melts of about 101 atoms (starting temperature 3600 to 4300 K) at 80 to 95 K/ps, with its pressure corrected to DFT's, to 45% of their starting temperature, and then to 300 K in a few ps. VASP, in r²SCAN+rVV10 without spin, then relaxed each glass's atoms and volume at 0 K. Springs kept the hot anions from pairing. So fast a quench leaves more disorder than a real glass has, and the composition may really crystallise or unmix.", "cell": "Number 5 of 6. One cell's values scatter about the glass's.", "atoms_in_the_cell": {"Bi": 5, "Hf": 7, "La": 21, "O": 61, "Pb": 8}, "structure": {"method": "A learned potential's quench, last relaxed in r²SCAN+rVV10 by our DFT code.", "cubic_cell_side_angstrom": 12.099, "positions_angstrom": {"Bi": [[2.84, 2.05, 8.49], [0.63, 3.79, 1.39], [9.9, 0.93, 1.93], [7.77, 9.9, 2.0], [1.26, 12.05, 2.11]], "Hf": [[10.32, 10.37, 11.39], [3.9, 2.84, 11.46], [0.98, 9.74, 4.55], [7.03, 10.03, 6.34], [0.9, 7.89, 10.42], [5.02, 11.73, 9.27], [6.19, 4.07, 5.2]], "La": [[11.28, 1.26, 10.37], [6.62, 2.79, 8.49], [10.13, 11.02, 5.26], [0.38, 1.92, 4.76], [2.24, 11.07, 10.99], [9.51, 2.2, 6.82], [0.8, 11.4, 7.69], [7.0, 0.85, 4.32], [9.13, 7.56, 4.64], [3.75, 0.2, 5.5], [1.04, 4.71, 9.99], [10.53, 8.66, 8.38], [4.29, 5.65, 8.92], [1.99, 8.0, 7.17], [9.22, 3.9, 3.57], [8.58, 11.58, 8.79], [3.93, 2.59, 2.83], [9.58, 4.13, 10.27], [7.06, 1.01, 11.89], [2.96, 4.6, 5.7], [11.19, 5.17, 7.13]], "O": [[3.94, 6.9, 6.79], [8.11, 11.97, 6.32], [3.09, 11.85, 0.91], [2.36, 6.87, 9.35], [4.8, 5.37, 4.38], [4.9, 0.49, 3.2], [7.84, 5.36, 5.26], [3.23, 4.84, 11.28], [11.15, 8.56, 10.97], [11.54, 3.52, 8.8], [1.9, 3.74, 3.84], [5.3, 2.7, 0.66], [10.81, 11.05, 9.32], [9.2, 0.04, 11.4], [6.88, 3.21, 3.49], [2.28, 1.01, 3.64], [2.1, 8.04, 4.63], [5.63, 4.58, 7.17], [1.23, 0.76, 9.56], [10.78, 3.61, 5.37], [2.16, 10.31, 2.94], [4.02, 0.96, 10.6], [8.34, 9.89, 4.01], [7.71, 11.97, 1.96], [8.96, 9.66, 6.98], [6.75, 0.75, 9.59], [11.8, 6.54, 9.07], [4.53, 2.7, 5.11], [0.89, 9.26, 8.97], [9.42, 1.22, 4.0], [3.27, 10.88, 8.91], [8.77, 4.39, 8.1], [9.79, 6.96, 6.77], [8.75, 2.59, 1.3], [0.94, 6.05, 6.03], [9.63, 9.71, 1.11], [4.68, 1.06, 7.76], [11.76, 3.31, 11.63], [12.0, 11.42, 11.8], [2.34, 2.64, 0.77], [2.29, 8.68, 11.64], [7.52, 3.26, 10.9], [1.96, 1.47, 6.63], [4.81, 3.47, 9.74], [5.75, 10.77, 11.03], [7.29, 2.54, 6.11], [11.19, 0.62, 6.53], [6.3, 10.29, 8.24], [6.86, 8.12, 5.77], [9.68, 6.03, 3.0], [9.11, 5.7, 11.89], [2.56, 4.33, 8.05], [11.86, 9.66, 6.41], [11.43, 8.49, 4.06], [11.49, 2.48, 2.51], [2.25, 10.5, 5.97], [9.34, 1.72, 9.04], [12.07, 11.52, 4.0], [8.68, 9.55, 10.14], [0.75, 6.29, 11.85], [5.69, 11.0, 5.28]], "Pb": [[2.78, 6.68, 0.57], [7.59, 6.23, 7.36], [6.59, 8.94, 10.21], [7.29, 4.39, 0.7], [0.6, 6.6, 3.85], [4.34, 10.67, 2.2], [4.76, 7.59, 4.78], [10.49, 7.04, 0.87]]}}, "density": {"method": "The volume that VASP's r²SCAN+rVV10 gave after the learned potential's quench.", "known_error": "It was 4% from the measured density (root mean square) in 45 oxide glasses and dense films.", "g_per_cm3": 7.35}, "thermal_conductivity": {"method": "Calculated by the harmonic theory of Allen and Feldman, in r²SCAN+rVV10 without spin, by our plane-wave PAW DFT code. That relaxed the cell's atoms again at its volume, to 0.003 eV/Å, and found its force constants by perturbation theory, at 500 eV and Γ. They were interpolated to 4×4×4 wavevectors, with the long-ranged forces of the Born charges. A mode's diffusivity sums its couplings to the others by the heat flux, and we gave that sum's delta function a Gaussian's standard deviation of 0.77 meV, which is four spacings of the lower half of the modes. The modes have Bose–Einstein statistics, and the structure is frozen at every temperature. Anharmonicity, the long free paths of sound waves, any electrons' heat and a film's interfaces are left out.", "known_error": "It usually reads low, and it failed its check on films. For about 55 bulk oxide glasses at room temperature, it gave a median 0.8 of the measured value, and 0.65 to 1.1 for eight in ten. About a quarter of those were measured as diffusivities, which we multiplied by our own heat capacities. For 19 oxide and nitride films the median was 0.8 too, but that range was 0.5 to 1.6, and it predicted the changes between one laboratory's films no better than assuming none. In–Zn and In–Ga–Zn oxides read 0.45 to 0.75, and no oxide of Hf or Zr could be checked. Other temperatures are nearly unchecked, and the cold values can be much lower still, as Si₃N₄'s was at 100 K.", "cautions": ["Some of these results are doubtful; see the notes after them."], "at_300_k_w_per_m_k": 0.573, "along_x_y_and_z_at_300_k_w_per_m_k": [0.625, 0.564, 0.53], "by_temperature_w_per_m_k": {"100 K": 0.318, "150 K": 0.424, "200 K": 0.495, "250 K": 0.542, "300 K": 0.573, "400 K": 0.609, "500 K": 0.628, "600 K": 0.639}, "notes_on_the_results": {"cautions": ["In this cell, some interpolated modes away from Γ are imaginary, and are left out."]}}, "dielectric_response": {"method": "Perturbation theory in r²SCAN+rVV10 by our DFT code, on a shifted 2×2×2 mesh, with the ions' part from the harmonic modes at Γ. One soft mode can dominate that part in a cell.", "known_error": "These weren't themselves checked against measurements. In 356 oxide cells both constants were a median 2% above those of a method in VASP, whose static constant erred by about 25% against measured oxides. That one was 1.6 to 1.8 times too high for five of nine films with much La or Zr, and only 0.4 to 0.6 of the four highest measured constants, those of Nb₂O₅, SrTa₂O₆, LaLuO₃ and a bismuth borate.", "electronic_dielectric_constant": 4.57, "static_dielectric_constant": 29.6, "mean_born_charges_e": {"Bi": 3.58, "Hf": 4.95, "La": 4.12, "O": -2.63, "Pb": 2.67}}, "run_times": ["r²SCAN+rVV10 relaxation, perturbation theory with a field and Allen–Feldman sums in our DFT code (102 atoms): 982 s on 16 vCPUs (AMD EPYC)."]}